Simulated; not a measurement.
{"formula": "Si3N4", "space_group": "P6_3/m", "property": "band gap", "method": {"name": "HSE06, without phonons or spin–orbit coupling, but for the values that name the coupling", "program": "dft"}, "notes": ["HSE06's band edges were sought on its k-mesh, at points where the ground state's bands lie at or near their edges, and where its own levels pointed to a narrower gap. So a place that symmetry doesn't fix is usually taken from those bands, and is only rough.", "Coordinates of k are in the reciprocal axes of the conventional cell."], "structure": {"cell": {"a": 7.606, "c": 2.906}, "sites": [["Si", "6h", 0.1754, 0.406, 0.25], ["N", "2c", "1/3", "2/3", 0.25], ["N", "6h", 0.3303, 0.2991, 0.25]], "relaxed_in": "r²SCAN", "starting_structure": "a measured one from the Crystallography Open Database"}, "values": {"band_gap_eV": 5.77, "gap_type": "indirect", "valence_top_at": "near k = (0, 0, 0.17)", "conduction_bottom_at": "Γ", "least_direct_gap_eV": 6.0, "least_direct_gap_at": "Γ", "band_gap_with_spin_orbit_eV": 5.77}, "measured": ["Measured on Si3N4 (amorphous): band gap 5.0 eV (approximate value).", "Measured on Si3N4 (cubic spinel, Fd-3m): band gap 4.8 eV (powder, soft X-ray absorption and emission spectroscopy).", "Measured on Si3N4 (amorphous): band gap 5.0 eV (stoichiometric).", "Measured on Si3N4 (γ, spinel, Fd-3m): band gap 5.05 eV.", "Measured on Si3N4 (amorphous): band gap 5.0 eV (298 K).", "Measured on Si3N4 (Fd-3m): band gap 5.05 eV."], "ground_state": {"method": "r²SCAN", "program": "dft", "energy_above_hull_meV_per_atom": 0, "band_gap_eV": 4.99, "magnetic_order": "none"}, "notes_on_the_results": {"notes": ["Spin–orbit coupling doesn't change the gap in r²SCAN on this structure, and so is taken not to change HSE06's."], "on_the_method": {"known_error": "In our tests on crystals other than halides to which it gave 4 to 6 eV, HSE06 missed 14 measured band gaps by 0.4 eV on average, nearly always too narrow, and 28 edges of absorption by as much, either way."}}, "run_times": {"this_property": ["HSE06 single point with band energies (14 atoms, 63 k-points, bands at 3 k-points): 34 s on 16 vCPUs (AMD EPYC).", "r²SCAN+SOC single point with band energies (14 atoms, 72 k-points, with a search for the band edges): 51 s on 16 vCPUs (AMD EPYC).", "Together these used 23 vCPU-minutes.", "Of these, the runs added for a study of the band edges with spin–orbit coupling used 14 vCPU-minutes."]}}